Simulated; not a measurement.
{"formula": "Bi25VO40", "space_group": "C2", "property": "point defect", "of": {"defect": "O vacancy", "site": ["O", "4c", 0.14, 0.8945, 0.9939]}, "method": {"name": "HSE06 supercell at one k-point, with the atoms held where r²SCAN left them after a search in PBEsol, and corrected for its size", "program": "VASP 6.6.1, with our DFT code for the band gap and the permittivities, and pydefect 0.10.1 for the correction", "known_error": "Seven anion vacancies' levels were 0.5 eV from measured ones on average."}, "notes": ["But for a few atoms, the crystal's cell is nearly 2 copies of a smaller one. The smaller cell's bands and phonon branches are folded into this one's zone, so a gap may be direct, or a state or mode lie at Γ, only by that folding.", "In such a compound of Bi and V, HSE06's gap may be too wide as well as too narrow, and the levels' depths err with it.", "The remaining notes are on the crystal's structure and ground state.", "With spin–orbit coupling a gap in r²SCAN is usually too narrow, so it needn't be nearer the real one than the gap without."], "caution": "Some of these results are doubtful; see the notes after them.", "values": {"host_band_gap_eV": 2.96, "stable_charges": [2, 0], "further_charges_may_be_stable": true, "transition_levels": [{"charges": "+2/0", "above_valence_band_eV": 2.66, "below_conduction_band_eV": 0.3}]}, "structure": {"cell": {"a": 14.591, "b": 10.28, "c": 14.561, "beta": 89.95}, "sites": [["Bi", "2a", 0, 0, 0], ["Bi", "4c", 0.0702, 1.0059, 0.2472], ["Bi", "4c", 0.0761, 0.506, 0.7533], ["Bi", "4c", 0.0766, 0.2041, 0.5995], ["Bi", "4c", 0.0862, 0.6898, 0.0953], ["Bi", "4c", 0.0908, 0.3279, 0.0825], ["Bi", "4c", 0.1026, 0.8454, 0.5762], ["Bi", "4c", 0.1479, 0.3484, 0.328], ["Bi", "4c", 0.1532, 0.8384, 0.8327], ["Bi", "4c", 0.1623, 0.1923, 0.8477], ["Bi", "4c", 0.1738, 0.703, 0.3463], ["Bi", "4c", 0.245, 0.0219, 0.0662], ["Bi", "4c", 0.2495, 0.0525, 0.4277], ["V", "2b", 0, 0.5268, 0.5], ["O", "4c", -0.002, 0.1382, 0.8864], ["O", "4c", 0.0002, 0.3245, 0.3027], ["O", "4c", 0.001, 0.6234, 0.5961], ["O", "4c", 0.001, 0.8415, 0.1821], ["O", "4c", 0.0546, 0.0336, 0.6859], ["O", "4c", 0.0547, 0.5334, 0.1936], ["O", "4c", 0.0963, 0.4299, 0.4989], ["O", "4c", 0.1211, 0.3839, 0.8674], ["O", "4c", 0.1239, 0.8899, 0.3647], ["O", "4c", 0.14, 0.8945, 0.9939], ["O", "4c", 0.1309, 0.1616, 0.3823], ["O", "4c", 0.1298, 0.6479, 0.8704], ["O", "4c", 0.1797, 0.1985, 0.0001], ["O", "4c", 0.1763, 0.2747, 0.1901], ["O", "4c", 0.1805, 0.7729, 0.6834], ["O", "4c", 0.1823, 0.5129, 0.0557], ["O", "4c", 0.1863, 0.2675, 0.6797], ["O", "4c", 0.1896, 1.0154, 0.5556], ["O", "4c", 0.1919, 0.757, 0.1784], ["O", "4c", 0.2002, 0.724, 0.4969]], "relaxed_in": "r²SCAN", "starting_structure": "a calculated one from the Materials Project"}, "ground_state": {"method": "r²SCAN", "program": "our DFT code", "energy_above_hull_meV_per_atom": 3, "magnetic_order": "none"}, "notes_on_the_results": {"notes": ["Charges from +2 to 0 were calculated, in a supercell of 66 atoms whose images lie 8.9 Å apart. There, at one mean-value k-point, away from Γ, VASP relaxed nine defect structures with PBEsol, and then, with r²SCAN, the best at each charge that the defect held. A relaxation stops, often at its first step in the second functional, once it is predicted to gain under 4 meV more in the first or 8 meV in the second, and that gain is counted. One that runs out of steps may have up to 50 meV left. The size correction (after Kumagai and Oba) uses a static permittivity taken as 36 to 44 by axis. In our DFT code's perturbation theory with r²SCAN a polar vibration is too near zero in frequency to fix the permittivity, and that vibration is taken as real and very soft. Of three sites it is on the one that is lowest at a charge of +2, by 1.18 and 1.78 eV in PBEsol. Its other charges were started only there, and on another site its levels may differ. Of the 20 sites that O has, only three were calculated.", "VASP then ran HSE06 on three of the defect's structures and on the perfect cell, with the atoms held. Those are the states that were stable in r²SCAN or might become so, and the hybrid hasn't tested any other charge. The valence-band top is the perfect cell's highest level, moved by r²SCAN's step from its k-point to the true top, and the gap of 3.0 eV is HSE06's by our DFT code. These values leave out spin–orbit coupling, which narrows the ground state's gap by 0.26 eV.", "As the Fermi level rises through the gap, the defect's charge goes from +2 to 0. (+2/0) lies 2.66 eV above the valence-band top and 0.30 eV below the conduction-band bottom. It takes more than one electron at once (negative U), and there the charge +1 lies 0.28 eV higher by a hydrogen-like estimate. No negative state was found to be stable in the gap.", "Counting from the valence-band top, the study from r²SCAN's energies, in the same gap, has (+2/0) at 2.61 eV.", "At a charge of +2, its 4 nearest Bi (at first 2.27 to 2.69 Å away) move by up to 0.3 Å outwards and 0.1 Å inwards. At a charge of 0, its 4 nearest Bi (at first 2.27 to 2.69 Å away) move about 0.1 Å outwards.", "No run was made at a negative charge, since the search stops where PBEsol shows no level of the defect's own for more electrons, so such a state isn't ruled out.", "The remaining notes are on the crystal's structure and ground state.", "The ground state's band edges weren't searched for again with spin–orbit coupling, so its gap with that may be too wide.", "Without spin–orbit coupling, a wide gap in r²SCAN of an oxide of Bi is typically within about 10% of the measured edge of absorption."]}, "run_times": {"this_property": ["Our DFT code, r²SCAN single point (66 atoms, 16 k-points): 20 s on 16 vCPUs (AMD EPYC).", "Our DFT code, r²SCAN single point (66 atoms, 48 k-points): 5 s on one H100 GPU.", "Our DFT code, HSE06 single point with band energies (66 atoms, 4 k-points, bands at 1 k-point): 5.6 min on 32 vCPUs (AMD EPYC).", "Our DFT code, r²SCAN single point with band energies (66 atoms, 18 k-points, bands at 4 k-points): 2.5 min on 4 vCPUs (Intel Xeon 6975P-C).", "Our DFT code, r²SCAN DFPT Γ-point phonons, permittivity and Born charges with their ground state (66 atoms, 18 k-points, further k-points of its own for the field's response): 41 min on 16 vCPUs (AMD EPYC).", "pydefect, finite-size charge corrections, 12 runs: 2 to 6 s each on 4 vCPUs, summing to 33 s.", "Its runs, timed or not, include those on the perfect crystal, and the semilocal search for the defect's structures."]}}